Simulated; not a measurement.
{"material": "amorphous B₆₇N₃₃ at 3.014 g/cm³", "family": "covalent amorphous films", "design": {"base": "B", "second": "N", "second_percent": 33, "third": null, "third_percent": 0, "fourth": null, "fourth_percent": 0, "packing": 95}, "nominal_atomic_percent": {"B": 67.0, "N": 33.0}, "method": "One cell of this glass, which learned potentials quenched from the melt and DFT then relaxed. One cell's values scatter about the glass's. Springs hindered gas molecules from forming while it was hot, and where there is Si they also hinder any O from bonding to C or H. The density is an input. So fast a quench leaves far more dangling bonds than a real film has, and the composition may really crystallise or unmix. VASP then calculated the cells in r²SCAN+rVV10 at one k-point, without spin. A cell counts as relaxed if no force is over 0.15 eV/Å. A learned potential proposes how the ions follow a strain or a field, and directions in which it slides are pinned. That can leave one cell's modulus a fifth too high. The moduli are Voigt's averages, an upper bound. Neighbours are counted within 0.4 Å of the sum of their covalent radii but not across four-membered rings, and their means are over the atoms other than hydrogen. The mean bond length averages each kind of bond's median, and leaves out bonds to hydrogen. The formation energy is from the elements' crystals and molecules, whose runs had their own cutoff and k-meshes, with no correction. The electrons' responses are plain r²SCAN's. The spectrum is of independent electrons on a finer mesh, with the empty bands raised by HSE06's shift. The index is at 633 nm, from ε∞ in a finite field, with that spectrum's dispersion. A defect's absorption can pull a cell's index below √ε∞.", "check_against_measurements": {"summary": "Against measurements on deposited films, at their measured densities, this method's mean error, and its root-mean-square error in a change, were: Young's modulus 15% high and 31% (9 cases, and 4 with no value); index 31% high and 76% (10 cases, and 7 with no value); dielectric constant κ 4% low and 23% (13 cases, and 1 with no value). Over amorphous materials of all sorts, they were 1% high and 2% for 50 bond lengths, and 1% high and 13% for 53 coordination numbers. The index did no better than predicting no change. No formation energy or thermal conductivity was compared.", "properties": {"Young's modulus": {"bar": "missed, with an error in a change of 31%, against a bar of 22% and 143% for predicting no change", "least_change_taken_as_resolved": "37%"}, "dielectric constant κ": {"bar": "missed, with an error in a change of 23%, against a bar of 15% and 40% for predicting no change", "least_change_taken_as_resolved": "27%"}, "mean bond length": {"bar": "missed, with an error in a change of 2.7% among films, against a bar of 2% and 22% for predicting no change", "least_change_taken_as_resolved": "4%"}, "mean coordination number": {"bar": "missed, with an error in a change of 13% (15% among films), against a bar of 10% and 69% for predicting no change", "least_change_taken_as_resolved": "17%"}}, "failed": {"refractive index": "an error in a change of 76%, against a bar of 3.5% and 18% for predicting no change"}}, "atoms_in_the_cell": {"B": 67, "N": 33}, "density_g_per_cm3": 3.014, "youngs_modulus_gpa": 544.836, "mean_coordination": 4.4, "mean_bond_length_angstrom": 1.642, "formation_energy_ev_per_atom": -0.446, "pressure_gpa": 9.347, "bulk_modulus_gpa": 294.129, "shear_modulus_gpa": 228.679, "hse06_gap_between_levels_at_gamma_ev": 1.341, "failures": ["It gave no response to a field. Its ε∞ was very uneven or far too large, as a level in the gap can make it, and is left out."], "structure_from_the_learned_potential": {"cubic_cell_side_angstrom": 8.679, "positions_angstrom": {"B": [[5.089, 1.147, 1.232], [3.287, 4.255, 2.829], [1.163, 5.584, 4.874], [1.011, 8.414, 3.719], [6.308, 2.342, 3.956], [4.945, 4.718, 2.662], [4.174, 5.704, 1.428], [5.112, 5.545, 8.564], [8.012, 1.938, 8.465], [0.39, 7.204, 4.991], [3.223, 2.684, 7.457], [6.014, 0.563, 7.414], [3.854, 0.077, 0.707], [5.063, 0.289, 5.034], [0.04, 4.079, 0.942], [0.415, 7.524, 6.707], [2.684, 0.523, 4.417], [0.267, 5.832, 6.311], [7.94, 4.93, 3.214], [3.94, 4.409, 4.428], [7.223, 4.218, 5.538], [7.655, 2.436, 2.735], [3.545, 7.127, 5.813], [2.721, 6.674, 1.378], [3.805, 2.361, 1.276], [0.198, 6.501, 1.304], [1.542, 2.437, 2.355], [0.044, 8.332, 8.163], [5.64, 6.846, 0.905], [5.684, 3.065, 8.211], [4.219, 4.87, 7.129], [5.481, 8.495, 0.351], [7.424, 2.137, 6.077], [5.958, 7.395, 7.911], [3.692, 1.981, 3.82], [0.803, 3.241, 4.547], [1.701, 4.787, 2.663], [0.852, 0.648, 6.422], [3.229, 5.192, 8.624], [7.348, 7.964, 7.158], [4.468, 5.642, 5.495], [2.188, 2.724, 5.398], [2.951, 7.529, 7.474], [1.893, 1.216, 0.117], [6.79, 7.008, 2.15], [0.179, 1.027, 4.164], [5.221, 6.46, 2.682], [0.657, 6.885, 3.217], [7.533, 8.117, 5.407], [1.133, 5.96, 7.854], [3.361, 1.136, 6.897], [7.565, 4.778, 8.116], [1.752, 4.914, 6.505], [4.872, 2.591, 5.941], [0.567, 3.437, 7.034], [5.606, 5.319, 4.116], [2.816, 5.635, 5.361], [6.673, 6.572, 6.662], [6.538, 0.27, 1.737], [6.113, 3.91, 1.553], [2.168, 0.167, 2.575], [6.072, 7.94, 3.251], [4.246, 7.853, 3.109], [5.209, 0.571, 2.738], [2.39, 3.862, 0.576], [0.217, 0.357, 1.723], [4.999, 6.445, 6.851]], "N": [[6.975, 4.997, 4.318], [8.442, 3.287, 5.815], [1.5, 1.118, 1.604], [0.402, 2.286, 3.453], [8.446, 3.397, 8.3], [5.131, 1.487, 3.839], [8.216, 0.93, 5.511], [6.267, 2.873, 5.354], [2.791, 2.525, 0.175], [3.192, 8.037, 1.908], [7.489, 5.317, 6.665], [2.963, 0.218, 8.122], [6.206, 4.465, 0.034], [4.584, 3.391, 7.192], [1.546, 6.198, 2.164], [1.991, 3.385, 6.762], [3.142, 2.695, 2.595], [7.701, 1.274, 1.59], [5.256, 2.62, 0.937], [0.028, 5.502, 0.229], [6.783, 1.909, 7.617], [2.177, 1.107, 5.79], [3.698, 2.975, 4.967], [0.707, 4.601, 3.839], [0.197, 7.889, 0.831], [6.28, 8.173, 4.656], [0.567, 1.106, 7.948], [7.594, 3.844, 2.039], [4.848, 1.001, 6.357], [8.045, 6.334, 2.55], [3.784, 8.15, 4.613], [2.443, 6.505, 8.459], [1.318, 3.748, 1.575]]}}, "structure_relaxed_by_dft": {"cubic_cell_side_angstrom": 8.679, "positions_angstrom": {"B": [[5.167, 1.135, 1.092], [3.3, 4.281, 2.797], [1.213, 5.563, 4.893], [1.009, 8.425, 3.733], [6.309, 2.392, 3.891], [4.977, 4.691, 2.638], [4.174, 5.673, 1.474], [5.118, 5.541, 8.563], [7.998, 1.958, 8.473], [0.371, 7.226, 5.032], [3.216, 2.672, 7.464], [6.053, 0.597, 7.436], [3.84, 0.097, 0.73], [4.973, 8.672, 5.275], [0.047, 4.103, 0.936], [0.789, 7.505, 6.751], [2.642, 0.53, 4.415], [0.346, 5.857, 6.32], [7.968, 4.941, 3.211], [3.996, 4.405, 4.412], [7.264, 4.209, 5.548], [7.676, 2.456, 2.719], [3.491, 7.1, 5.861], [2.727, 6.686, 1.424], [3.829, 2.319, 1.276], [0.198, 6.528, 1.326], [1.537, 2.46, 2.341], [0.073, 8.338, 8.131], [5.671, 6.824, 0.949], [5.685, 3.084, 8.169], [4.133, 4.854, 7.044], [5.457, 8.45, 0.289], [7.397, 2.119, 6.068], [5.844, 7.19, 7.959], [3.683, 2.009, 3.789], [0.797, 3.246, 4.541], [1.71, 4.802, 2.668], [0.835, 0.644, 6.404], [3.274, 5.239, 8.672], [7.267, 7.994, 7.238], [4.486, 5.625, 5.482], [2.2, 2.726, 5.401], [2.634, 7.569, 7.486], [1.876, 1.243, 0.13], [6.768, 7.023, 2.182], [0.166, 1.018, 4.183], [5.194, 6.45, 2.721], [0.687, 6.913, 3.248], [7.49, 8.011, 5.41], [1.144, 5.984, 7.915], [3.334, 1.112, 6.92], [7.573, 4.795, 8.112], [1.891, 4.915, 6.578], [4.859, 2.554, 5.91], [0.567, 3.355, 7.049], [5.638, 5.259, 4.107], [2.865, 5.607, 5.223], [6.741, 6.593, 6.641], [6.532, 0.293, 1.691], [6.129, 3.914, 1.533], [2.17, 0.204, 2.584], [5.98, 7.913, 3.313], [4.216, 7.817, 3.158], [5.248, 0.641, 2.72], [2.417, 3.877, 0.575], [0.208, 0.401, 1.691], [5.0, 6.457, 6.738]], "N": [[6.992, 4.943, 4.312], [8.455, 3.263, 5.814], [1.502, 1.136, 1.612], [0.398, 2.283, 3.453], [8.453, 3.413, 8.301], [5.11, 1.744, 3.551], [8.182, 0.888, 5.525], [6.254, 2.842, 5.343], [2.815, 2.533, 0.185], [3.214, 8.062, 1.945], [7.559, 5.33, 6.67], [2.911, 0.229, 8.176], [6.21, 4.472, 8.676], [4.552, 3.381, 7.163], [1.543, 6.228, 2.189], [1.985, 3.385, 6.771], [3.124, 2.721, 2.566], [7.703, 1.313, 1.535], [5.273, 2.615, 0.891], [0.022, 5.531, 0.241], [6.764, 1.957, 7.604], [2.172, 1.142, 5.776], [3.693, 2.972, 4.956], [0.717, 4.599, 3.838], [0.179, 7.914, 0.82], [6.193, 8.168, 4.718], [0.551, 1.133, 7.945], [7.606, 3.866, 2.025], [4.821, 0.942, 6.391], [8.052, 6.375, 2.581], [3.724, 8.141, 4.629], [2.442, 6.498, 8.544], [1.316, 3.772, 1.56]]}}, "run_times": ["melt and quenches on learned NEPs in LAMMPS, and an anneal on PET-MAD-S 1.6, 6 runs (100 atoms): 7,318 to 8,529 s each on 4 vCPUs (AMD EPYC).", "r²SCAN+rVV10 relaxation in VASP, 6 runs (100 atoms): 349 to 691 s each on 16 vCPUs (AMD EPYC, Intel Xeon).", "r²SCAN response to a field in VASP, 3 runs (100 atoms): 449 to 3,627 s each on 16 vCPUs (AMD EPYC, Intel Xeon).", "r²SCAN+rVV10 force constants in VASP, 2 runs (100 atoms): 542 to 613 s each on 16 vCPUs (AMD EPYC).", "r²SCAN+rVV10 elastic constants in VASP, 6 runs (100 atoms): 540 to 2,878 s each on 16 vCPUs (AMD EPYC, Intel Xeon).", "HSE06 levels in VASP, 4 runs (100 atoms): 37 to 67 s each on 16 vCPUs (AMD EPYC, Intel Xeon).", "r²SCAN optical spectrum in VASP, 4 runs (100 atoms): 131 to 226 s each on 16 vCPUs (AMD EPYC, Intel Xeon).", "r²SCAN response to a field in VASP, with no result: 1,573 s on 16 vCPUs (Intel Xeon).", "r²SCAN+rVV10 force constants in VASP, with no result: 629 s on 16 vCPUs (AMD EPYC)."]}